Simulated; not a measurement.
{"formula": "CsVO3", "space_group": "Pbcm", "property": "formation and cohesive energy", "units": {"formation energy": "eV per atom", "cohesive energy": "eV per atom"}, "notes": ["The measured volume is a single paper's, mostly at room temperature, and other papers' can differ from it by 1 or 2%.", "These energies are for 0 K, without zero-point motion, and without spin–orbit coupling unless their method names it.", "The starting structure is a measured one from the Crystallography Open Database, with 20 atoms in the primitive cell.", "The ground states with a U are in PBE+U (U = 2.4 eV on V).", "A method without structure_from relaxed the crystal itself. Its time sums all of its runs on this crystal, with any search of magnetic orders. A method with structure_from starts from that ground state, whose runs its time leaves out, and so does one with relaxed_again_from, which then relaxes the crystal by its own method. Runs on elements and free atoms, which many crystals share, are mostly left out too. Machines differ, so like runs' times can differ severalfold. K-points are counted before symmetry."], "caution": "Some of these results are doubtful; see the notes after them.", "calculated": {"the local density approximation": [{"method": "LDA", "program": "our DFT code", "notes": ["Its PAW files were made for PBE, and in tests two programs' LDA formation energies typically differed by 0.01 eV per atom, and by 0.02 in oxides."], "values": {"formation energy": -2.6}, "volume_above_measured_percent": -8.1, "vCPU_hours": 0.12, "longest_run": "Our DFT code, LDA relaxation (20 atoms, 24 k-points, 8 steps): 20 s on 4 vCPUs (AMD EPYC)"}], "GGAs": [{"method": "BLYP", "program": "our DFT code", "caution": "Some of these results are doubtful; see the notes after them.", "values": {"formation energy": -2.534}, "volume_above_measured_percent": 30.9, "vCPU_hours": 0.15, "longest_run": "Our DFT code, BLYP relaxation (20 atoms, 24 k-points, 12 steps): 44 s on 4 vCPUs (AMD EPYC)"}, {"method": "PBE", "program": "VASP 6.6.1", "caution": "Some of these results are doubtful; see the notes after them.", "values": {"formation energy": -2.386}, "volume_above_measured_percent": 19.7}, {"method": "PBE", "program": "our DFT code", "caution": "Some of these results are doubtful; see the notes after them.", "values": {"formation energy": -2.383}, "volume_above_measured_percent": 19.9, "vCPU_hours": 0.24, "longest_run": "Our DFT code, PBE relaxation (20 atoms, 24 k-points, 12 steps): 41 s on 4 vCPUs (AMD EPYC)"}, {"method": "PBEsol", "program": "our DFT code", "values": {"formation energy": -2.396}, "volume_above_measured_percent": -0.6, "vCPU_hours": 0.12, "longest_run": "Our DFT code, PBEsol relaxation (20 atoms, 24 k-points, 7 steps): 20 s on 4 vCPUs (AMD EPYC)"}, {"method": "PBEsol", "program": "VASP 6.6.1", "values": {"formation energy": -2.404}, "volume_above_measured_percent": -0.6}, {"method": "revPBE", "program": "our DFT code", "caution": "Some of these results are doubtful; see the notes after them.", "values": {"formation energy": -2.308}, "volume_above_measured_percent": 39.7, "vCPU_hours": 0.18, "longest_run": "Our DFT code, revPBE relaxation (20 atoms, 24 k-points, 18 steps): 64 s on 4 vCPUs (AMD EPYC)"}, {"method": "RPBE", "program": "our DFT code", "caution": "Some of these results are doubtful; see the notes after them.", "values": {"formation energy": -2.316}, "volume_above_measured_percent": 41.3, "vCPU_hours": 0.19, "longest_run": "Our DFT code, RPBE relaxation (20 atoms, 24 k-points, 16 steps): 61 s on 4 vCPUs (AMD EPYC)"}], "GGAs with dispersion forces": [{"method": "BEEF-vdW", "program": "VASP 6.6.1", "values": {"formation energy": -2.431}, "volume_above_measured_percent": 12.6}, {"method": "optB86b-vdW", "program": "VASP 6.6.1", "values": {"formation energy": -2.521}, "volume_above_measured_percent": -0.6}, {"method": "optB88-vdW", "program": "VASP 6.6.1", "values": {"formation energy": -2.604}, "volume_above_measured_percent": 0.0}, {"method": "PBE+D3", "program": "our DFT code", "values": {"formation energy": -2.371}, "volume_above_measured_percent": 2.1, "vCPU_hours": 0.12, "longest_run": "Our DFT code, PBE+D3 relaxation (20 atoms, 24 k-points, 7 steps): 19 s on 4 vCPUs (AMD EPYC)"}, {"method": "rev-vdW-DF2", "program": "VASP 6.6.1", "values": {"formation energy": -2.505}, "volume_above_measured_percent": 0.3}, {"method": "revPBE+D3", "program": "our DFT code", "values": {"formation energy": -2.253}, "volume_above_measured_percent": 5.1, "vCPU_hours": 0.23, "longest_run": "Our DFT code, revPBE+D3 single point with band energies (20 atoms, 24 k-points, bands at 58 k-points): 30 s on 16 vCPUs (Intel Xeon)"}, {"method": "rVV10", "program": "VASP 6.6.1", "values": {"formation energy": -2.539}, "volume_above_measured_percent": 0.0}, {"method": "vdW-DF-cx", "program": "VASP 6.6.1", "values": {"formation energy": -2.457}, "volume_above_measured_percent": -0.6}, {"method": "vdW-DF2", "program": "VASP 6.6.1", "values": {"formation energy": -2.691}, "volume_above_measured_percent": 7.5}, {"method": "vdW-DF3-opt2", "program": "VASP 6.6.1", "values": {"formation energy": -2.531}, "volume_above_measured_percent": -1.2}], "meta-GGAs": [{"method": "LAK", "program": "VASP 6.6.1", "values": {"formation energy": -2.613}, "volume_above_measured_percent": 1.0, "notes_on_the_results": {"notes": ["Its formation energy is from bcc Cs (space group Im-3m), bcc V (space group Im-3m, antiferromagnetic in LAK, unlike the real metal) and O₂ molecules."]}}, {"method": "MS2", "program": "VASP 6.6.1", "values": {"formation energy": -2.417}, "volume_above_measured_percent": 2.8}, {"method": "revTPSS", "program": "VASP 6.6.1", "notes": ["In our tests this functional took one or more elements, which it isn't run on, to energies that seem too low by over 0.1 eV per atom. A compound could do the same."], "values": {"formation energy": -2.32}, "volume_above_measured_percent": 5.8}, {"method": "r²SCAN", "program": "our DFT code", "values": {"formation energy": -2.556, "cohesive energy": 5.33}, "volume_above_measured_percent": 1.6, "vCPU_hours": 0.13, "longest_run": "Our DFT code, r²SCAN single point (20 atoms, 100 k-points): 21 s on 4 vCPUs (AMD EPYC)"}, {"method": "r²SCAN", "program": "VASP 6.6.1", "values": {"formation energy": -2.567, "cohesive energy": 5.32}, "volume_above_measured_percent": 1.6}, {"method": "r²SCAN", "program": "ABINIT 10.8.3", "notes": ["With this program's PAW files, the formation energies of some oxides, nitrides and fluorides lay 0.04 to 0.07 eV per atom from another program's in tests."], "values": {"formation energy": -2.517}, "volume_above_measured_percent": 2.5}, {"method": "r²SCAN+D3", "program": "our DFT code", "values": {"formation energy": -2.556}, "volume_above_measured_percent": -1.0, "vCPU_hours": 0.17, "longest_run": "Our DFT code, r²SCAN+D3 single point (20 atoms, 24 k-points, spin-polarised): 20 s on 4 vCPUs (AMD EPYC)"}, {"method": "r²SCAN+D4", "program": "our DFT code", "values": {"formation energy": -2.58}, "volume_above_measured_percent": -0.1, "vCPU_hours": 0.13, "longest_run": "Our DFT code, r²SCAN+D4 single point (20 atoms, 24 k-points, spin-polarised): 20 s on 4 vCPUs (AMD EPYC)"}, {"method": "r²SCAN+rVV10", "program": "our DFT code", "values": {"formation energy": -2.592, "cohesive energy": 5.44}, "volume_above_measured_percent": -2.4, "vCPU_hours": 0.25, "longest_run": "Our DFT code, r²SCAN+rVV10 single point (20 atoms, 24 k-points, spin-polarised): 20 s on 4 vCPUs (AMD EPYC)"}, {"method": "SCAN", "program": "VASP 6.6.1", "values": {"formation energy": -2.587}, "volume_above_measured_percent": 0.2, "notes_on_the_results": {"notes": ["Its formation energy is from bcc Cs (space group Im-3m), bcc V (space group Im-3m, ferromagnetic in SCAN, unlike the real metal) and O₂ molecules."]}}], "functionals with a Hubbard U": [{"method": "PBE+U", "program": "our DFT code", "is_fitted_to_such_measurements": true, "notes": ["The reference energies of O₂, F₂, Cl₂ and each metal with a U, and most values of U, were fitted to measured formation enthalpies, which may have included this crystal's."], "caution": "Some of these results are doubtful; see the notes after them.", "values": {"formation energy": -2.455}, "volume_above_measured_percent": 20.1, "vCPU_hours": 0.25, "longest_run": "Our DFT code, PBE+U relaxation (20 atoms, 24 k-points, 12 steps): 45 s on 4 vCPUs (AMD EPYC)"}], "hybrid functionals": [{"method": "HSE06", "program": "our DFT code", "caution": "Some of these results are doubtful; see the notes after them.", "values": {"formation energy": -2.428}, "volume_above_measured_percent": 15.9, "vCPU_hours": 0.78, "longest_run": "Our DFT code, HSE06 relaxation (20 atoms, 8 k-points, 11 steps): 58 s on 16 vCPUs (Intel Xeon)", "notes_on_the_results": {"notes": ["Its formation energy is from bcc Cs (space group Im-3m), bcc V (space group Im-3m, ferromagnetic in the lowest state that our search found in HSE06, unlike the real metal; the moments lower it by about 35 meV per atom) and O₂ molecules."]}}, {"method": "HSE06+D3", "program": "our DFT code", "values": {"formation energy": -2.412}, "volume_above_measured_percent": -2.7, "vCPU_hours": 0.62, "longest_run": "Our DFT code, HSE06 single point with band energies (20 atoms, 18 k-points, bands at 5 k-points): 32 s on 16 vCPUs (Intel Xeon)", "notes_on_the_results": {"notes": ["Its formation energy is from bcc Cs (space group Im-3m), bcc V (space group Im-3m, ferromagnetic in the lowest state that our search found in HSE06+D3, unlike the real metal; the moments lower it by about 35 meV per atom) and O₂ molecules."]}}, {"method": "HSEsol", "program": "our DFT code", "values": {"formation energy": -2.458}, "volume_above_measured_percent": -1.2, "vCPU_hours": 1.3, "longest_run": "Our DFT code, HSEsol relaxation (20 atoms, 8 k-points, 6 steps): 2.7 min on 16 vCPUs (Intel Xeon)", "notes_on_the_results": {"notes": ["Its formation energy is from bcc Cs (space group Im-3m), bcc V (space group Im-3m, ferromagnetic in the lowest state that our search found in HSEsol, unlike the real metal) and O₂ molecules."]}}, {"method": "r²SCAN0", "program": "our DFT code", "values": {"formation energy": -2.55}, "volume_above_measured_percent": 0.6, "vCPU_hours": 0.61, "longest_run": "Our DFT code, r²SCAN0 relaxation (20 atoms, 8 k-points, 6 steps): 61 s on 16 vCPUs (AMD EPYC)", "notes_on_the_results": {"notes": ["Its formation energy is from bcc Cs (space group Im-3m), bcc V (space group Im-3m, ferromagnetic in the lowest state that our search found in r²SCAN0, unlike the real metal) and O₂ molecules."]}}]}, "without_a_value": [{"methods": ["AM05 in VASP"], "why": "It ran, and gave no value of this that we count. Its report says: Elemental O couldn't be calculated in AM05, so there is no formation energy."}, {"methods": ["r²SCAN-L in VASP"], "why": "Our set-up doesn't run it."}, {"methods": ["OFR2 in VASP"], "why": "Our set-up doesn't run it."}], "notes_on_the_results": {"notes_on_several_methods": [{"methods": ["BLYP", "PBE", "revPBE", "RPBE", "PBE+U", "HSE06"], "note": "Its relaxation moved far from the starting structure, so its bonding may differ from the real crystal's."}]}}